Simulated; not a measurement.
{"formula": "Ce(CN2)Br", "space_group": "P2_1/m", "property": "band gap", "method": {"name": "HSE06, without phonons or spin–orbit coupling", "program": "dft", "known_error": "We have no test on such magnets, and in our tests on 44 magnetic insulators of 3d metals HSE06 missed the measured gap by 0.7 eV on average."}, "notes": ["Whether the gap is direct is judged in the zone of the magnetic cell, which is twice as large as the crystal's primitive cell and folds its bands.", "The remaining notes are on the crystal's structure and ground state.", "r²SCAN leaves the 4f electron of trivalent Ce at the Fermi level, which can make an insulator a metal. A partly filled 4f shell has several states in r²SCAN, and a calculation can end in one that is up to 0.1 eV per atom above the lowest.", "r²SCAN can choose the wrong magnetic order, or give one to a crystal that really has none."], "caution": "The crystal's structure or ground state is in some doubt; see the notes after the results.", "values": {"band_gap_eV": 4.19, "gap_type": "indirect", "least_direct_gap_eV": 4.24}, "structure": {"cell": {"a": 5.377, "b": 4.032, "c": 7.785, "beta": 99.66}, "sites": [["Ce", "2e", 0.172, 0.25, 0.2242], ["C", "2e", 0.3502, 0.25, 0.8633], ["N", "2e", 0.1267, 0.25, 0.8851], ["N", "2e", 0.5701, 0.25, 0.8461], ["Br", "2e", 0.7405, 0.25, 0.4532]], "relaxed_in": "r²SCAN", "starting_structure": "a calculated one from the Open Quantum Materials Database"}, "ground_state": {"method": "r²SCAN", "program": "dft", "energy_above_hull_meV_per_atom": 0, "band_gap_eV": 1.01, "magnetic_order": "antiferromagnetic", "kind_of_order_is_decided_in_this_method": false}, "notes_on_the_results": {"notes": ["The remaining notes are on the crystal's structure and ground state.", "The magnetic order is undecided, since the states that were compared may fill their orbitals differently."]}, "run_times": {"this_property": ["HSE06 single point with band energies (20 atoms, 24 k-points, bands at 5 k-points, spin-polarised): 36 min on 16 vCPUs (Intel Xeon)."]}}